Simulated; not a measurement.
{"material": "AlN with B on 16.7% of the cation sites, with the dopants filling whole columns along c, stress-free", "wanted": "its permittivity, stiffness and piezoelectric constants", "series": ["AlN with 8 B on cation sites, in a cell of 48 formula units, stress-free: the dopants' arrangement changes", "AlN with 8 X on cation sites, in a cell of 48 formula units, with the dopants filling whole columns along c, stress-free: the element X changes", "AlN with n B on cation sites, in a cell of 48 formula units, with the dopants filling whole columns along c, stress-free: the number n changes"], "method": "Plane-wave PAW DFT in our DFT code, at 0 K, in a neutral periodic cell of 48 formula units, Al40B8N48, with a smooth cutoff centred at 570 eV (510 in HSE06). Structures were searched with the learned potential PET-MAD, and relaxed on the forces of r²SCAN+rVV10. The cell's a and c are relaxed, and it keeps its hexagonal shape. Values in r²SCAN, PBEsol, LDA and HSE06 are each relaxed again in that functional, on its own lattice. Gaps are between the last filled and the first empty level on four k-points that include Γ, after a search for lower electronic states. Optical permittivities and Born charges are by perturbation theory, on k-points that our DFT code refines. The ions' harmonic response, the stiffness and the Berry phases are by finite differences on the k-point (¼, ¼, ¼), and in HSE06 on those four points.", "definitions": "Permittivities are relative and at fixed strain, stiffnesses are at fixed field, and piezoelectric constants are the proper ones. All are those of one domain, with no part from moving walls, hopping defects or a change of phase. Axis 3 is c, from a cation to the anion that it bonds along c, and the tensors are averaged about it. d33f = e33/C33 and e31f = e31 − e33·C13/C33 are a clamped film's, kt² = e33²/(e33² + ε₀·ε33·C33), and the sound speed is the longitudinal one at open circuit. The effective polar frequency is that at which one vibration with all the Born charges' strength would give the ions' part of the permittivity. The shifts are means along axis 3, for a field or a strain along it, and linearity is tested only there. Coordinations are Hoppe's effective ones.", "known_errors": ["Mean errors of r²SCAN+rVV10 against measurements at room temperature, with marks that were set beforehand: undoped wurtzites' stiffness, 5% on 15 values (mark 10%); undoped wurtzites' piezoelectric constants, 17% on 6 values (mark 20%); undoped wurtzites' static permittivity, 8% on 5 values (mark 15%); AlScN's stiffness, 5% on 14 values (mark 10%) and 8% on 6 changes with doping (mark 50%); AlScN's piezoelectric constants e, 10% on 11 values (mark 20%) and 22% on 2 changes with doping (mark 50%); AlScN's piezoelectric constants d, 13% on 7 values (mark 30%); d33 in wurtzite alloys other than AlScN, 57% on 4 values (mark 30%), which misses; their gain in d33, 37% on 6 changes with doping (mark 50%); AlN alloys' coupling, 36% on 7 values (mark 30%) and 65% on 2 changes with doping (mark 50%), which misses; AlN alloys' sound speed, 6% on 5 values (mark 7%) and 20% on 3 changes with doping (mark 50%); AlN alloys' static permittivity, 19% on 8 values (mark 20%); wurtzites' optical permittivity, 12% on 11 values (mark 10%) and 37% on 5 changes with doping (mark 50%), which misses.", "For AlN and its alloys alone, the sizes were off by these amounts: static permittivity −35 to +15% (9 values); constants e −13 to +24% (14 values); constants d −22 to +28% (9 values); coupling −4 to +94% (7 values); stiffness −16 to +14% (19 values); optical permittivity −6 to −3% (3 values).", "Most alloys' measured values are films' or resonators', and laboratories differ by up to about half, so that error may not all be the method's. Strained films, GaN's piezoelectric constants and hosts other than AlN, GaN and ZnO weren't checked against measurements.", "Against denser k-meshes, in three alloys, the semilocal permittivities, stiffnesses and e33 moved by 0.2% at most, and the shears' e by under 2%.", "In 8 polar cells VASP, along our DFT code's patterns of shifts, differed on average by 12.6% in the ions' part of ε33, 1.2% in e33 and 0.3% in C33.", "In 12 nitride alloys, the standard deviation between two or three quasi-random arrangements was 0 to 8% in e33, 1 to 12% in d33f and 0 to 5% in ε33."], "phases": {"wurtzite": {"static_permittivity_33": {"r²SCAN+rVV10": 9.72, "r²SCAN": 9.75, "PBEsol": 10.3, "LDA": 10.0, "HSE06": 9.61}, "static_permittivity_11": {"r²SCAN+rVV10": 8.43, "r²SCAN": 8.47, "PBEsol": 8.81, "LDA": 8.57, "HSE06": 8.27}, "optical_permittivity_33": {"r²SCAN+rVV10": 4.49, "r²SCAN": 4.48, "PBEsol": 4.88, "LDA": 4.78, "HSE06": 4.42}, "optical_permittivity_11": {"r²SCAN+rVV10": 4.32, "r²SCAN": 4.31, "PBEsol": 4.68, "LDA": 4.58, "HSE06": 4.25}, "e33_C_per_m2": {"r²SCAN+rVV10": 1.42, "r²SCAN": 1.36, "PBEsol": 1.61, "LDA": 1.68, "HSE06": 1.52}, "e31_C_per_m2": {"r²SCAN+rVV10": -0.53, "r²SCAN": -0.5, "PBEsol": -0.6, "LDA": -0.63, "HSE06": -0.56}, "e15_C_per_m2": {"r²SCAN+rVV10": -0.19, "r²SCAN": -0.17, "PBEsol": -0.25, "LDA": -0.27, "HSE06": -0.22}, "d33_pm_per_V": {"r²SCAN+rVV10": 4.8, "r²SCAN": 4.6, "PBEsol": 6.0, "LDA": 6.0, "HSE06": 5.2}, "d31_pm_per_V": {"r²SCAN+rVV10": -1.9, "r²SCAN": -1.8, "PBEsol": -2.4, "LDA": -2.4, "HSE06": -2.0}, "d15_pm_per_V": {"r²SCAN+rVV10": -1.3, "r²SCAN": -1.2, "PBEsol": -1.9, "LDA": -2.0, "HSE06": -1.5}, "d33f_pm_per_V": {"r²SCAN+rVV10": 3.66, "r²SCAN": 3.52, "PBEsol": 4.43, "LDA": 4.41, "HSE06": 3.89}, "e31f_C_per_m2": {"r²SCAN+rVV10": -0.98, "r²SCAN": -0.93, "PBEsol": -1.14, "LDA": -1.19, "HSE06": -1.04}, "thickness_coupling_kt2_percent": {"r²SCAN+rVV10": 5.7, "r²SCAN": 5.3, "PBEsol": 7.2, "LDA": 7.7, "HSE06": 6.5}, "C33_GPa": {"r²SCAN+rVV10": 388, "r²SCAN": 387, "PBEsol": 363, "LDA": 380, "HSE06": 389}, "C11_GPa": {"r²SCAN+rVV10": 443, "r²SCAN": 441, "PBEsol": 415, "LDA": 435, "HSE06": 444}, "C12_GPa": {"r²SCAN+rVV10": 152, "r²SCAN": 148, "PBEsol": 148, "LDA": 157, "HSE06": 153}, "C13_GPa": {"r²SCAN+rVV10": 122, "r²SCAN": 120, "PBEsol": 121, "LDA": 127, "HSE06": 125}, "C44_GPa": {"r²SCAN+rVV10": 139, "r²SCAN": 140, "PBEsol": 128, "LDA": 134, "HSE06": 141}, "sound_speed_along_c_km_per_s": {"r²SCAN+rVV10": 11.11, "r²SCAN": 11.08, "PBEsol": 10.86, "LDA": 11.02, "HSE06": 11.16}, "gap_eV": {"r²SCAN+rVV10": 5.15, "r²SCAN": 5.16, "PBEsol": 4.39, "LDA": 4.68, "HSE06": 5.92}, "lattice_constants_A": {"r²SCAN+rVV10": [3.021, 4.821], "r²SCAN": [3.025, 4.827], "PBEsol": [3.029, 4.823], "LDA": [3.006, 4.787], "HSE06": [3.021, 4.811]}, "what_explains_them_in_r²SCAN+rVV10": {"c_over_a": 1.596, "mean_u": 0.3831, "least_and_most_buckling_of_a_column_A": [0.47, 0.81], "volume_per_cation_site_A3": 19.06, "density_g_per_cm3": 3.337, "by_element": {"Al": {"coordination": 4.0, "bond_A": 1.879, "bader_charge_e": 2.5, "born_charge_11_33_e": [2.54, 2.73], "shift_against_N_pm_per_MV_per_cm": 0.21, "shift_against_N_pm_per_percent_of_strain": 1.01}, "B": {"coordination": 3.9, "bond_A": 1.64, "bader_charge_e": 2.21, "born_charge_11_33_e": [2.3, 2.25], "shift_against_N_pm_per_MV_per_cm": 0.18, "shift_against_N_pm_per_percent_of_strain": -0.25}, "N": {"coordination": 3.6, "bond_A": 1.811, "bader_charge_e": -2.45, "born_charge_11_33_e": [-2.5, -2.65]}}, "largest_shear_stress_that_the_held_shape_leaves_GPa": 0.9, "effective_polar_frequency_11_33_per_cm": [679, 634], "ions'_part_of_the_permittivity_33": {"linear": 5.23, "between fields of ±1 MV/cm": 5.23}, "with_the_ions_clamped": {"e33_C_per_m2": -0.43, "C33_GPa": 509}, "ions'_part_of_e33_C_per_m2": {"linear": 1.85, "between strains of ±0.5%": 1.85}}, "second_code": {"method": "VASP 6.6.1, in r²SCAN+rVV10 at 600 eV on a shifted 2×2×2 k-mesh, from its own forces, stresses and Berry phases at our DFT code's structure, with the ions free only along our DFT code's patterns of shifts", "ions'_part_of_the_permittivity_33": {"our DFT code": 5.23, "VASP": 5.17}, "e33_C_per_m2": {"our DFT code": 1.42, "VASP": 1.43}, "C33_GPa": {"our DFT code": 388, "VASP": 389}}}}, "changes": {"from": "AlN with B on 16.7% of the cation sites, stress-free", "the wurtzite phase's static permittivity along c": {"r²SCAN+rVV10": -0.33, "r²SCAN": -0.37, "PBEsol": -0.2, "LDA": -0.17, "HSE06": -0.23, "methods_agree_on_the_sign": "yes"}, "the wurtzite phase's e33, in C/m²": {"r²SCAN+rVV10": 0.24, "r²SCAN": 0.25, "PBEsol": 0.24, "LDA": 0.23, "HSE06": 0.23, "methods_agree_on_the_sign": "yes"}, "the wurtzite phase's d33 with its plane clamped, in pm/V": {"r²SCAN+rVV10": 0.74, "r²SCAN": 0.76, "PBEsol": 0.82, "LDA": 0.77, "HSE06": 0.72, "methods_agree_on_the_sign": "yes"}, "the wurtzite phase's thickness coupling kt², in %": {"r²SCAN+rVV10": 2.0, "r²SCAN": 2.0, "PBEsol": 2.1, "LDA": 2.2, "HSE06": 2.0, "methods_agree_on_the_sign": "yes"}, "the wurtzite phase's C33, in GPa": {"r²SCAN+rVV10": -16, "r²SCAN": -14, "PBEsol": -17, "LDA": -19, "HSE06": -18, "methods_agree_on_the_sign": "yes"}}, "r²SCAN+rVV10_structure_of_the_wurtzite_phase": {"cell_A": [[9.064, 0.0, 0.0], [0.0, 10.466, 0.0], [0.0, 0.0, 9.642]], "fractional_positions": {"Al": "0.0055 0.9982 0.0008; 0.1749 0.2473 0.0008; 0.9994 0.1659 0.2512; 0.1799 0.4165 0.2488; 0.0055 0.9982 0.5008; 0.1749 0.2473 0.5008; 0.9994 0.1659 0.7512; 0.1799 0.4165 0.7488; 0.0085 0.5012 0.0009; 0.1759 0.7479 0.0010; 0.9968 0.6668 0.2510; 0.1757 0.9175 0.2498; 0.0085 0.5012 0.5009; 0.1759 0.7479 0.5010; 0.9968 0.6668 0.7510; 0.1757 0.9175 0.7498; 0.4935 0.2579 0.9983; 0.3399 0.1656 0.2489; 0.4935 0.2579 0.4983; 0.3399 0.1656 0.7489; 0.4979 0.7458 0.9995; 0.3440 0.6539 0.2496; 0.4974 0.9139 0.2496; 0.4979 0.7458 0.4995; 0.3440 0.6539 0.7496; 0.4974 0.9139 0.7496; 0.6578 0.0032 0.0008; 0.8333 0.2540 0.0018; 0.6636 0.1759 0.2513; 0.8257 0.4248 0.2506; 0.6578 0.0032 0.5008; 0.8333 0.2540 0.5018; 0.6636 0.1759 0.7513; 0.8257 0.4248 0.7506; 0.6527 0.5043 0.9968; 0.8250 0.7458 0.9992; 0.8256 0.9109 0.2506; 0.6527 0.5043 0.4968; 0.8250 0.7458 0.4992; 0.8256 0.9109 0.7506", "B": "0.3358 0.9983 0.0027; 0.4931 0.4251 0.2462; 0.3358 0.9983 0.5027; 0.4931 0.4251 0.7462; 0.3402 0.4957 0.9962; 0.3402 0.4957 0.4962; 0.6579 0.6636 0.2534; 0.6579 0.6636 0.7534", "N": "0.9991 0.9937 0.1954; 0.1698 0.2476 0.1945; 0.0017 0.1686 0.4446; 0.1904 0.4226 0.4468; 0.9991 0.9937 0.6954; 0.1698 0.2476 0.6945; 0.0017 0.1686 0.9446; 0.1904 0.4226 0.9468; 0.0050 0.4985 0.1952; 0.1740 0.7464 0.1959; 0.0014 0.6714 0.4448; 0.1892 0.9232 0.4467; 0.0050 0.4985 0.6952; 0.1740 0.7464 0.6959; 0.0014 0.6714 0.9448; 0.1892 0.9232 0.9467; 0.3379 0.0006 0.1697; 0.5005 0.2758 0.1956; 0.3377 0.1465 0.4455; 0.4793 0.4255 0.4223; 0.3379 0.0006 0.6697; 0.5005 0.2758 0.6956; 0.3377 0.1465 0.9455; 0.4793 0.4255 0.9223; 0.3533 0.4895 0.1721; 0.5171 0.7407 0.1963; 0.3354 0.6437 0.4470; 0.4792 0.9206 0.4463; 0.3533 0.4895 0.6721; 0.5171 0.7407 0.6963; 0.3354 0.6437 0.9470; 0.4792 0.9206 0.9463; 0.6621 0.0050 0.1950; 0.8336 0.2549 0.1944; 0.6630 0.1725 0.4445; 0.8307 0.4234 0.4456; 0.6621 0.0050 0.6950; 0.8336 0.2549 0.6944; 0.6630 0.1725 0.9445; 0.8307 0.4234 0.9456; 0.6456 0.5098 0.1986; 0.8100 0.7350 0.1954; 0.6613 0.6677 0.4191; 0.8298 0.9165 0.4452; 0.6455 0.5098 0.6986; 0.8099 0.7350 0.6954; 0.6613 0.6677 0.9191; 0.8298 0.9165 0.9452"}}, "run_times": ["one phase's search with PET-MAD, and its r²SCAN+rVV10 relaxations in our DFT code, 2 runs (96 atoms): 97 to 142 s each on 8 vCPUs (Intel Xeon).", "r²SCAN+rVV10 relaxations and responses to fields and strains, for 1 phase, in our DFT code (96 atoms): 532 s on 16 vCPUs (AMD EPYC).", "the phases relaxed again in r²SCAN, in our DFT code, with steps from PET-MAD (96 atoms): 60 s on 8 vCPUs (AMD EPYC).", "r²SCAN relaxations and responses to fields and strains, for 1 phase, in our DFT code (96 atoms): 268 s on 16 vCPUs (AMD EPYC).", "the phases relaxed again in PBEsol, in our DFT code, with steps from PET-MAD (96 atoms): 42 s on 8 vCPUs (AMD EPYC).", "PBEsol relaxations and responses to fields and strains, for 1 phase, in our DFT code (96 atoms): 380 s on 16 vCPUs (AMD EPYC).", "the phases relaxed again in LDA, in our DFT code, with steps from PET-MAD (96 atoms): 41 s on 8 vCPUs (AMD EPYC).", "LDA relaxations and responses to fields and strains, for 1 phase, in our DFT code (96 atoms): 437 s on 16 vCPUs (Intel Xeon).", "HSE06 relaxations and responses to fields and strains, for 1 phase, in our DFT code (96 atoms): 103 s on one H200."]}